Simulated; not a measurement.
{"formula": "Mn(SO4)2", "space_group": "R3", "property": "magnetic ordering temperature, exchange couplings and magnons", "method": {"name": "r²SCAN+U (U = 1.7 eV on Mn) fit to collinear orders' energies, with a classical Monte Carlo", "program": "The DFT code and UppASD 6.0.2", "known_error": "On oxides and fluorides with a U it was mostly too low, and came within a quarter of the measured ordering temperature for 7 of 9 in our first test but only 1 of 11 in a second, where it gave 0.1 to 2 times the measured one, and it was far too high for a ferromagnetic iodide."}, "notes": ["These values belong to the calculated collinear order, which may well not be the real one, and another order would have others.", "The couplings are from the energies of collinear orders, with the relaxed crystal held. 20 runs were made, in cells of up to 66 atoms. The k-meshes have 24 to 64 points.", "The Curie–Weiss temperature is much rougher than an ordering temperature, and can have the wrong sign where couplings compete.", "A coupling's neighbours are the number of such pairs that an atom of its first site has, on average.", "With the same couplings, quantum spins S would have mean-field and Curie–Weiss temperatures (S + 1)/S times as large as these classical ones.", "With a U the couplings and magnons may still be too strong. Classical spins order too low, which can hide that in the temperature.", "An element's sites are numbered as they come in the structure.", "The remaining notes are on the crystal's structure and ground state.", "In our tests on oxides, the gap in r²SCAN with a U missed measured ones by 0.5 eV on average, and was about as often too wide as too narrow.", "r²SCAN+U can choose the wrong magnetic order, or give one to a crystal that really has none."], "caution": "Some of these results are doubtful; see the notes after them.", "values": {"curie_temperature_K": null, "mean_field_temperature_K": 75, "curie_weiss_temperature_K": 56, "model_keeps_the_order": null, "magnon_bandwidth_meV": null, "mean_spins_with_what_they_induce_μB": {"Mn1": 3.0, "Mn2": 3.0, "Mn3": 3.0}, "chief_couplings": [{"pair": "Mn1–Mn2", "distance_Å": 4.36, "neighbours": 1, "J_meV": -1.51}, {"pair": "Mn1–Mn2", "distance_Å": 5.46, "neighbours": 3, "J_meV": 2.0}, {"pair": "Mn2–Mn3", "distance_Å": 4.62, "neighbours": 3, "J_meV": -0.71}, {"pair": "Mn2–Mn3", "distance_Å": 6.79, "neighbours": 1, "J_meV": 0.2}, {"pair": "Mn1–Mn3", "distance_Å": 5.76, "neighbours": 3, "J_meV": 2.51}, {"pair": "Mn1–Mn3", "distance_Å": 5.98, "neighbours": 3, "J_meV": 3.8}, {"pair": "Mn1–Mn1", "distance_Å": 7.95, "neighbours": 6, "J_meV": 0.12}]}, "structure": {"cell": {"a": 7.951, "c": 21.943}, "sites": [["Mn", "3a", 0, 0, 0], ["Mn", "3a", 0, 0, 0.1986], ["Mn", "3a", 0, 0, 0.508], ["S", "9b", 0, 0.7117, 0.6054], ["S", "9b", 0.0046, 0.3013, 0.1057], ["O", "9b", 0.0179, 0.2152, 0.0461], ["O", "9b", 0.0412, 0.838, 0.9415], ["O", "9b", 0.0841, 0.8607, 0.2501], ["O", "9b", 0.0942, 0.8651, 0.5556], ["O", "9b", 0.14, 0.6862, 0.3282], ["O", "9b", 0.1675, 0.4419, 0.4359], ["O", "9b", 0.1962, 0.4417, 0.8183], ["O", "9b", 0.2126, 0.4363, 0.1235]], "relaxed_in": "r²SCAN+U (U = 1.7 eV on Mn)", "starting_structure": "a calculated one from the Materials Project"}, "ground_state": {"method": "r²SCAN+U", "program": "dft", "energy_above_hull_meV_per_atom": 46, "magnetic_order": "ferromagnetic"}, "notes_on_the_results": {"notes": ["They are fitted to E = −Σ J e·e over pairs of unit vectors, so a positive J favours parallel spins. There are 7 couplings, out to 8.0 Å, which take in those of longer bonds. The fit has no separate term for 2 bonds within that reach, the shortest at 7.95 Å, so their couplings are either missing or taken in by others. The fit misses the energies by 0.08 meV per spin, where those energies span 16 meV per spin.", "All of one atom's couplings add up to: Mn1 +24.1, Mn2 +2.55, Mn3 +17.0 meV.", "Cooled in UppASD, the model ends in a spiral or canted state, 0.03 meV per spin below this order. That gain is 0.4% of the cooled state's energy. In that state the Mn2–Mn3 pairs at 4.62 Å that are parallel in this order have a mean cosine of +0.61, and the Mn1–Mn2 pairs at 5.46 Å that are parallel in this order have a mean cosine of +0.87. The gain is under twice what the fit misses its own energies by, so it doesn't show which state is really lower.", "In a classical Monte Carlo (UppASD) the cooled state orders at 52 K, against 75 K in mean field. Since that state isn't the collinear order that was calculated, only the mean-field figure, which is nearly the same for both, is given as a value."]}, "run_times": {"this_property": ["r²SCAN+U single point, 20 runs (spin-polarised): from 18 s (66 atoms, 32 k-points) to 2.0 min (66 atoms, 24 k-points) on 16 vCPUs, summing to 19 min.", "UppASD, classical Heisenberg Monte Carlo temperature scan with the model's ground state (3 spins and 17 couplings per cell, supercells of some thousands of spins): 31 s on 16 vCPUs (AMD EPYC).", "Together these used 5.2 vCPU-hours."]}}